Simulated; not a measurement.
{"step": "Ni(Me-amd)2* → Ni(Me-amd)* + Me-amd*", "abbreviations": {"Me-amd": "N,N'-dimethylacetamidinate, C4H9N2"}, "face": "NiAl(110)", "about": "Part of a network of reactions for the thermal atomic layer deposition of NiAl on itself. The slab was cut from the crystal at rev-vdW-DF2's lattice (a = 2.881 Å), and is 6.2 Å thick, with its lowest 50% of atoms held and Al and Ni outermost. In rev-vdW-DF2 it had the lowest surface energy of 8 endings of 5 low-index faces that aren't polar, each in its smallest cell, at chemical potentials midway between those of the film's equilibria with its two neighbouring solids. In rev-vdW-DF2's tests of this slab with Cl, CO and an adatom, a finer k-mesh than the energies' moved an energy of adsorption by up to 0.02 eV (1.2%), a wider cell (where the site was the same) by 0.01 eV (1.1%), and more held layers by 0.04 eV (2.9%), where the percentages are of those energies' mean size.", "method": "Plane-wave PAW DFT in our DFT code. rev-vdW-DF2 made the structures and vibrations, from starts that learned potentials proposed, and r²SCAN+rVV10, optB88-vdW and RPBE are single points on those structures. optB88-vdW is close kin to rev-vdW-DF2, so their agreement shows little, and RPBE has no dispersion, so it binds large fragments too weakly. A star marks what is adsorbed. Each fragment is alone in its cell on a clean face, where a film that grows is crowded and rough. Energies are electronic, with no zero-point energy unless they say so. The slab is Al56Ni56, with its lowest 56 atoms held, in a cell of 1.64 nm² by 25 Å, with a dipole correction. Its k-mesh is 2×2 shifted for structures and 3×3 for energies, which are extrapolated from a Gaussian smearing of 0.2 eV. Each energy had a search for lower electronic states. rev-vdW-DF2's also tested for a magnet, and the other methods have spin only where it found one. Wavenumbers are with the slab held still, so by the reduced mass the stretch of a bond to one of its atoms is too low, by up to about half where that atom is much the lighter. Reactants and products are each at their lowest found, and apart, from runs that aren't among those timed here. For a metal complex that any cycle doses, a whole silane, H2, O2, O3 and N2O, that is only among the forms in which it lands from the gas. Free molecules and solids were relaxed in rev-vdW-DF2 too, in cells and meshes of their own, and each method has one cutoff for them and the slab. Atoms count as bonded within 1.22 times the sum of their covalent radii plus 0.1 Å, and hollows of different stacking aren't told apart.", "search": "The learned potential PET-MAD began 32 scans, and refined the lowest, which it also tried at 24 other places. Another learned potential climbed from 32 copies of the lowest tops. DFT tried 2 of the lowest paths, and a lower one may exist. Moves between sites and conformers are taken to be faster than the step. One calculator jumped between all these structures, which is the likely cause of any warning on its trajectory's energy.", "known_errors": ["Against 15 barriers of small molecules on Ru, Rh, Ir and NiAl, derived from measurements (three are those of functionals that match molecular beams, one of them RPBE), the mean absolute error was 0.41 eV (46% of the mean size) in rev-vdW-DF2, 0.50 (55%) in r²SCAN+rVV10, 0.35 (39%) in optB88-vdW and 0.16 (18%) in RPBE. On average rev-vdW-DF2 put the 7 from the gas 0.56 eV (77%) too low, the 5 splittings on the surface 0.29 eV (31%) too low and the 3 recombinations 0.28 eV (22%) too high. In rev-vdW-DF2, 29 differences between them of over 0.2 eV (0.87 on average) were 58% off, and 86% had the right sign. So rev-vdW-DF2 missed our pass mark (0.2 eV and 25%, with differences under 50% off and 85% right in sign). RPBE met it. Trends between faces are barely tested. No measured case had a halogen, a precursor or a large ligand, or was on Mo or a silicide.", "In all 26 whole reactions that were checked against tabulated enthalpies (of metal halides, carbonyls and RuO₄), all four methods put the way from the gaseous precursor to the film too far uphill, by a mean 1.6 to 1.9 eV a molecule (47% to 57% of the mean size). Their spread doesn't show this error, and how it's shared among the steps is unknown.", "A random 162 steps were searched again on PET-MAD alone, about three times as hard and from another seed. In rev-vdW-DF2 its top was over 0.1 eV lower (about 14% of a typical barrier) in 24, and that much higher in 11. Only 10 of the lower ones were converged saddles that lead to the products, and those were at most 0.5 eV lower.", "As a test of the program alone, VASP made r²SCAN+rVV10 single points on the same structures for 1099 steps of smaller fragments without spin. Its barriers differed from our DFT code's by a mean 0.004 eV (0.6% of their mean size), and by at most 0.03."], "outcome": "The top is a saddle that was converged on DFT's forces, with a negative curvature along its mode. DFT relaxations from its two sides gave the structures before and after it. Those could stop at 0.05 eV/Å, so either may be a shelf and no true minimum.", "top_above_the_reactants_eV": {"rev-vdW-DF2": 0.42, "r²SCAN+rVV10": 0.49, "optB88-vdW": 0.39, "RPBE": 0.38, "range": "0.11 eV, 26% of their mean size (0.10 eV without RPBE)"}, "top_above_the_free_molecule_eV": {"rev-vdW-DF2": -2.91, "r²SCAN+rVV10": -2.96, "optB88-vdW": -3.12, "RPBE": -0.6, "range": "2.52 eV, 105% of their mean size (0.21 eV without RPBE)", "signs": "agree"}, "reaction_energy_eV": {"rev-vdW-DF2": -0.01, "r²SCAN+rVV10": 0.05, "optB88-vdW": -0.05, "RPBE": -0.51, "range": "0.56 eV, 361% of their mean size (0.10 eV without RPBE)", "signs": "differ"}, "rates": {"about": "By transition-state theory, at kT/h over the highest in free energy of the top and the two sides, with no tunnelling, diffusion or count of equivalent paths. Where two fragments meet, a constant is per site, and is to be multiplied by both coverages. The adsorbate's atoms vibrate harmonically on a rigid slab, with imaginary modes and those under 50 cm⁻¹ raised to that, which understates the entropy of what is loosely bound.", "°C": [200, 300, 400], "forward": {"rev-vdW-DF2_zero_point_change_to_the_top_eV": -0.01, "rev-vdW-DF2_prefactor_over_the_top_at_300_°C_per_s": "3.9e+12", "log10_rate_constant_per_s": {"rev-vdW-DF2": [8.2, 9.0, 9.5], "r²SCAN+rVV10": [7.5, 8.4, 9.0], "optB88-vdW": [8.6, 9.3, 9.8], "RPBE": [8.7, 9.4, 9.9], "range": [1.2, 1.0, 0.9], "range_without_RPBE": [1.1, 0.9, 0.8]}}, "backward": {"rev-vdW-DF2_zero_point_change_to_the_top_eV": -0.02, "rev-vdW-DF2_prefactor_over_the_top_at_300_°C_per_s": "4.7e+11", "log10_rate_constant_per_s": {"rev-vdW-DF2": [7.3, 8.0, 8.6], "r²SCAN+rVV10": [7.2, 8.0, 8.5], "optB88-vdW": [7.2, 8.0, 8.5], "RPBE": [2.4, 4.0, 5.2], "range": [4.9, 4.0, 3.4], "range_without_RPBE": [0.1, 0.0, 0.1]}}, "from_the_gas": {"about": "Of an ideal gas that is trapped at every collision, and then either leaves or takes this step, on 15 sites a nm².", "collisions_per_site_and_s_at_10_Pa": [5300.0, 4800.0, 4500.0], "log10_chance_per_collision": {"rev-vdW-DF2": [0.0, 0.0, 0.0], "r²SCAN+rVV10": [0.0, 0.0, 0.0], "optB88-vdW": [0.0, 0.0, 0.0], "RPBE": [-3.3, -4.2, -4.8], "range": [3.3, 4.2, 4.8], "range_without_RPBE": [0.0, 0.0, 0.0]}}}, "in_rev-vdW-DF2": {"apart": {"Ni(Me-amd)2*": "Ni to 2 Al and 2 Ni; N to 1 Al (×4)", "Ni(Me-amd)*": "Ni to 2 Al and 2 Ni; N to 1 Al", "Me-amd*": "N to 1 Al (×2)"}, "along_the_path": {"before": {"eV_against_the_top_on_the_structures_mesh": -0.44, "parting_Ni1–N27_Å": 1.94, "bonded": "Ni to 2 Al and 2 Ni; N to 1 Al (×4)"}, "top": {"eV_against_the_top_on_the_structures_mesh": 0.0, "parting_Ni1–N27_Å": 3.11, "bonded": "Ni to 2 Al and 2 Ni; N to 1 Al (×4)"}, "after": {"eV_against_the_top_on_the_structures_mesh": -0.15, "parting_Ni1–N27_Å": 4.06, "bonded": "Ni to 2 Al and 2 Ni; N to 1 Al (×3); N to 1 Ni"}}, "at_the_top": {"bonds_to_the_slab_Å": {"Ni1–Ni(s)": [2.31, 2.34], "Ni1–Al(s)": [2.33, 2.49], "N6–Al(s)": [2.0], "N12–Al(s)": [2.16], "N21–Al(s)": [1.96], "N27–Al(s)": [2.04]}, "own_bonds_Å": {"C2–N6": 1.47, "N6–C7": 1.33, "C7–C8": 1.51, "Ni1–N12": 1.98, "C7–N12": 1.37, "N12–C13": 1.48, "C17–N21": 1.46, "N21–C22": 1.33, "C22–C23": 1.51, "C22–N27": 1.35, "N27–C28": 1.47}, "bader_charge_e": -2.17, "bader_charges_e": {"Ni1": -0.42, "C2": 0.32, "N6": -1.32, "C7": 0.97, "C8": 0.01, "N12": -1.23, "C13": 0.3, "C17": 0.32, "N21": -1.35, "C22": 1.01, "C23": 0.01, "N27": -1.31, "C28": 0.31}, "work_function_eV": {"clean": 4.87, "with_it": 3.38}, "d_band_centre_of_the_bonded_atoms_when_clean_eV": -1.54, "largest_move_of_a_slab_atom_Å": 0.26, "wavenumbers_cm-1": "29 38 57 79 83 91 100 105 121 143 148 158 184 186 193 198 206 215 219 229 241 259 262 296 336 361 370 418 443 512 522 545 549 605 611 796 810 942 953 994 999 1012 1024 1073 1073 1083 1085 1092 1099 1110 1127 1133 1143 1308 1340 1348 1365 1371 1373 1402 1403 1409 1411 1419 1422 1430 1431 1433 1435 1440 1446 1454 1459 1492 1505 2873 2889 2905 2910 2928 2935 2945 2947 2954 2962 2970 2971 2982 2992 2996 3020 3058 3078", "structure_Å": "Ni1 0.00 0.00 1.42; C2 1.87 4.08 3.00; H3 1.28 4.68 3.71; H4 2.68 3.56 3.54; H5 2.33 4.78 2.30; N6 1.02 3.15 2.24; C7 0.15 2.42 2.92; C8 0.12 2.50 4.43; H9 -0.29 1.59 4.87; H10 -0.50 3.34 4.77; H11 1.13 2.65 4.84; N12 -0.76 1.61 2.29; C13 -1.95 1.25 3.09; H14 -2.70 0.79 2.42; H15 -1.74 0.52 3.89; H16 -2.42 2.14 3.53; C17 3.97 0.92 2.92; H18 4.95 0.68 3.36; H19 3.27 1.21 3.72; H20 4.10 1.79 2.26; N21 3.43 -0.18 2.12; C22 2.88 -1.23 2.73; C23 3.04 -1.44 4.21; H24 3.70 -0.70 4.67; H25 2.06 -1.41 4.72; H26 3.46 -2.44 4.40; N27 2.19 -2.14 2.01; C28 1.73 -3.34 2.71; H29 1.16 -3.97 2.01; H30 2.58 -3.95 3.07; H31 1.07 -3.10 3.56; Al(s) -1.13 1.61 0.17; Al(s) 1.27 -1.78 0.22; Ni(s) 1.39 0.79 -0.29; Ni(s) -1.22 -1.12 -0.18; Al(s) 1.26 3.21 0.26; Al(s) 3.65 -0.09 0.17"}}, "notes": ["Whatever has over nine atoms other than H is in a wider cell than the rest. Each energy is taken against its own cell's clean slab."], "doubts": ["Some of these results are doubtful; see the notes after them."], "notes_on_the_results": {"doubts": ["On a rigid slab the saddle has no imaginary mode, so its lowest one is left out of the rates."]}, "run_times": ["a search for a fragment's poses with the learned potential PET-MAD (143 atoms): 3,121 s on 16 vCPUs (AMD EPYC).", "a search for a step's saddles with the learned potential PET-MAD (143 atoms): 2,460 s on 16 vCPUs (AMD EPYC).", "rev-vdW-DF2 search for a saddle and its ends in our DFT code, with the learned potential PET-MAD choosing the steps, 2 runs (143 atoms): 1,895 to 3,251 s each on 16 vCPUs (AMD EPYC).", "rev-vdW-DF2 relaxation of a slab in our DFT code (112 atoms): 39 s on 16 vCPUs (AMD EPYC).", "rev-vdW-DF2 single point on a slab in our DFT code, with a search for lower electronic states, 3 runs (112 to 143 atoms): 30 to 516 s each on 16 vCPUs (AMD EPYC).", "r²SCAN+rVV10 single point on a slab in our DFT code, with a search for lower electronic states, 2 runs (112 to 143 atoms): 181 to 373 s each on 16 vCPUs (AMD EPYC).", "optB88-vdW single point on a slab in our DFT code, with a search for lower electronic states, 2 runs (112 to 143 atoms): 49 to 121 s each on 16 vCPUs (AMD EPYC).", "RPBE single point on a slab in our DFT code, with a search for lower electronic states, 2 runs (112 to 143 atoms): 39 to 93 s each on 16 vCPUs (AMD EPYC).", "searches for saddles and their ends with a learned potential, and not DFT (143 atoms): 29 s on one shared H100.", "rev-vdW-DF2 force constants of an adsorbate by finite differences in our DFT code, 6 runs (143 atoms): 1,296 to 1,795 s each on 16 vCPUs (AMD EPYC, Intel Xeon)."]}